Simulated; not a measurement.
{"formula": "Ba5Nb2O10", "space_group": "Cmc2_1", "property": "surface energy and band edges", "of": {"face": "(0 1 0)", "termination": "O, with 2 Ba at 0.09 Å and O at 0.38 Å beneath it as cut"}, "method": {"name": "r²SCAN on a slab, with HSE06 for the band edges that are marked so", "program": "dft", "known_error": "In our tests on ten faces, ionisation energies were on average 0.4 eV off in HSE06 and 0.8 in r²SCAN, and up to 1.1 and 1.7 too low (MgO), and seven faces' affinities 0.3 and 0.4 eV off on average, and up to 0.9 and 1.2; the surface energy is untested."}, "notes": ["The band edges are the crystal's own, and leave out the face's states in the gap.", "The cut isn't flat, but goes round some atoms.", "The cut breaks 20.0 Ba–O (2.48 to 3.31 Å) bonds per nm², for the two new faces together.", "The slab is bare and stoichiometric. A learned potential (PET-OMat) chose its cut and starting positions, from which r²SCAN relaxed it, with its middle held. A reconstruction may have been missed.", "The remaining notes are on the crystal's structure and ground state.", "In a wide-gap oxide of Ti, V, Nb, Ta, Mo or W, the gap in r²SCAN is typically 0 to 15% below the measured edge of absorption, by our tests."], "caution": "Some of these results are doubtful; see the notes after them.", "structure": {"cell": {"a": 6.045, "b": 10.603, "c": 18.197}, "sites": [["Ba", "4a", 0, 0.0038, 0], ["Ba", "4a", 0, 0.0047, 0.2302], ["Ba", "4a", 0, 0.3111, 0.3874], ["Ba", "4a", 0, 0.3245, 0.6139], ["Ba", "4a", 0, 0.3477, 0.8425], ["Nb", "4a", 0, 0.3356, 0.0355], ["Nb", "4a", 0, 0.3407, 0.1967], ["O", "4a", 0, 0.071, 0.366], ["O", "4a", 0, 0.193, 0.1272], ["O", "4a", 0, 0.4769, 0.9734], ["O", "4a", 0, 0.4874, 0.7332], ["O", "8b", 0.2218, 0.407, 0.1109], ["O", "8b", 0.2289, 0.2373, 0.9904], ["O", "8b", 0.2398, 0.2847, 0.2549]], "relaxed_in": "r²SCAN", "starting_structure": "a calculated one from the Alexandria database", "slab": {"atoms": 102, "thickness_A": 15.9, "surface_cell": {"a": 6.04, "b": 18.2, "gamma": 90.0}}}, "values": {"surface_energy_J_per_m2": 0.71, "ionisation_energy_eV": 3.7, "electron_affinity_eV": 0.5, "ionisation_energy_hse06_eV": 4.37, "electron_affinity_hse06_eV": 0.2, "gap_at_face_eV": 2.79, "filled_surface_states_above_valence_top_eV": 0.2, "empty_surface_states_below_conduction_bottom_eV": 0.2, "tensile_surface_stress_averaged_over_directions_N_per_m": 0.9, "outer_atoms_move_out_from_slab_middle_A": {"O": -0.03}}, "ground_state": {"method": "r²SCAN", "program": "dft", "energy_above_hull_meV_per_atom": 17, "magnetic_order": "none"}, "notes_on_the_results": {"notes": ["The lowest of the face's empty states lies only 0.70 eV under the vacuum level, and so may reach well outside the face.", "Another cut of this face gives 0.75 J/m²."]}, "run_times": {"this_property": ["The learned potential PET-OMat, first guess at the structure, which DFT may not use (34 atoms): 10 s on 4 vCPUs (Intel Xeon).", "The learned potential PET-OMat, screening and relaxations of candidate slabs, 4 runs: from 3.4 min (at most 128 atoms, 1 face) to 15 min (at most 128 atoms, 9 faces) on 16 vCPUs (AMD EPYC), summing to 27 min.", "r²SCAN single point, 16 runs: from 13 s (68 atoms, 4 k-points, cell with vacuum) to 4.8 min (68 atoms, 216 k-points) on 16 vCPUs, summing to 22 min.", "r²SCAN single point (136 atoms, 54 k-points, cell with vacuum): 4.9 min on 32 vCPUs (AMD EPYC).", "r²SCAN single point, 4 runs: from 62 s (68 atoms, 2 k-points, cell with vacuum) to 81 s (34 atoms, 40 k-points) on 4 vCPUs (Intel Xeon), summing to 4.8 min.", "r²SCAN relaxation in a fixed cell, 10 runs (cell with vacuum): from 27 s (68 atoms, 3 k-points, 8 steps) to 2.6 min (136 atoms, 6 k-points, 9 steps) on 16 vCPUs, summing to 12 min.", "r²SCAN single point with band energies, 5 runs (8 k-points, cell with vacuum): from 1.8 min (102 atoms, bands at 10 k-points) to 6.8 min (136 atoms, bands at 17 k-points) on 16 vCPUs, summing to 20 min.", "r²SCAN single point with band energies, 2 runs (34 atoms, bands at 1 k-point): 22 s (9 k-points) and 26 s (12 k-points) on 4 vCPUs (Intel Xeon).", "HSE06 single point with band energies (34 atoms, 9 k-points, bands at 4 k-points): 57 s on 16 vCPUs (Intel Xeon).", "HSE06 single point, 5 runs (68 atoms, cell with vacuum): from 88 s to 2.1 min (both of those: 2 k-points) on 16 vCPUs (Intel Xeon), summing to 9.0 min.", "Together these used 27 vCPU-hours.", "These runs were for 5 cuts of its faces together."]}}